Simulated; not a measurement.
{"formula": "CaGeO3", "space_group": "Pnma", "property": "the elastic constants, and the bulk, shear and Young's moduli", "method": {"name": "small strains, starting from the crystal as relaxed in PBEsol", "program": "our DFT code", "run_in": "PBEsol", "as_run": ["Our DFT code strained the relaxed crystal, in PBEsol."], "in_general": "The cell is strained slightly along each independent direction, its atoms are relaxed, and the elastic constants are read from the stresses, in the ground state's own method and magnetic order. The moduli are Hill's means for a dense polycrystal at 0 K. They say how a perfect crystal gives at first, and nothing of when it yields or breaks. Our DFT code, VASP or ABINIT gives the forces and stresses, and our own scripts fit the constants to them. Outside our DFT code they also relax the atoms, and they correct VASP's stress for its cutoff."}, "notes": ["Our DFT code strained the relaxed crystal, in PBEsol."], "values": {"bulk_modulus_in_GPa": 184, "shear_modulus_in_GPa": 107, "Young's_modulus_in_GPa": 269}, "structure": {"cell": {"a": 5.304, "b": 7.454, "c": 5.26}, "sites": [["Ca", "4c", 0.0408, 0.25, 0.4913], ["Ge", "4a", 0, 0, 0], ["O", "4c", 0.485, 0.25, 0.5737], ["O", "8d", 0.2117, 0.5384, 0.7104]], "relaxed_in": "PBEsol", "starting_structure": "a calculated one from the Materials Project"}, "notes_on_the_results": {"notes": ["Elastic constants in GPa (atoms relaxed under strains of about 1%, x along a and y in the plane of a and b): C₁₁ = 311, C₁₂ = 116, C₁₃ = 112, C₂₂ = 314, C₂₃ = 131, C₃₃ = 316, C₄₄ = 118, C₅₅ = 92.1, C₆₆ = 136.", "A polycrystal, by Hill's mean: bulk modulus 184 GPa, shear modulus 107 GPa, Young's modulus 269 GPa, Poisson's ratio 0.26."]}, "run_times": {"this_calculation": ["Our DFT code, PBEsol relaxation in a fixed cell for the elastic constants, 7 runs (20 atoms, 96 k-points): from 7 s to 14 s (both of those: 5 steps) on 16 vCPUs, summing to 72 s."]}}